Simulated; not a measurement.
{"title": "Diffusion of Mo through ZrN, by Zr vacancies", "series": ["Guests in ZrN, on the Zr site", "Mo in conducting nitrides, on a metal's site"], "method": "Plane-wave PAW DFT in our DFT code, in a neutral periodic cell of the ideal crystal, of fixed size, at 0 K, with no zero-point energy or spin–orbit coupling. The learned potential PET-OMat-S 1.0 proposed starting structures, and gives none of the values. r²SCAN relaxed them with quicker settings: a 2×2×2 k-mesh, a smearing of 0.2 eV, coarser grids, larger cores for a host's late metals, and plane waves that fade out around 390 eV. r²SCAN's energies are single points at those structures, on a 6×6×6 mesh (interpolated from a coarser one) with that cutoff at 510 eV and a search for lower electronic and magnetic states, and are extrapolated from a smearing of 0.1 eV to none. PBEsol, RPBE and optB86b-vdW gave single points on the coarse mesh, with spin only where r²SCAN has moments and with those structures stretched to each one's own lattice, and take r²SCAN's correction for the mesh. HSE06 did likewise at r²SCAN's lattice, for r²SCAN's lowest form and highest saddle alone, though a hybrid on so coarse a mesh is unreliable in a conductor.", "search": "The potential found 3 forms and tried 30 paths between them. r²SCAN then made 4 relaxations, screened the saddles that could matter by single points, and made 3 climbing-image elastic bands, from bent starts. No saddle's vibrations were calculated. The search allows one vacancy, within 5.9 Å of the guest, and at most one host atom on a wrong site, so it leaves out clusters of vacancies. This is diffusion through the perfect lattice, while in a real film grain boundaries are often much faster.", "definitions": "The migration barrier is the highest saddle of the lowest path found on which the guest can travel without end, over the defect's lowest form. The pair has to travel as a whole, so the vacancy must also get round the guest, or leave it and come back. A binding energy is positive where the two attract. The activation energies are the highest saddle over the lone guest on its site, with and without the cost of making the vacancy, and hold at low temperature while few guests are paired. But where a vacancy costs less than the binding energy, most guests on these sites are paired in equilibrium, so the one with equilibrium vacancies counts from the pair, and equals the migration barrier. Clusters aren't allowed for. A guest that prefers another sort of site has to pay that difference too. A removed host atom goes to a reservoir at either of two limits. Each is where the host meets that pure element (hexagonal close-packed Zr; N₂ gas) or, if that comes first, where the other element's vacancies cost nothing. Each method has its own limits, which are named as in r²SCAN. These are outer bounds, which ignore antisites, the host's other compounds and any that the guest would form. A relaxation volume is by how much the defect would swell a free crystal, and directions are on the conventional cell's three axes.", "known_errors": "Against measurements, the main method's activation energies with equilibrium vacancies, taken at a pure element's chemical potential or midway between the two and not at these records' narrower limits, were 51% off on average (2.25 eV, and at worst 101% too high, for Mo in MoSi₂) for 10 cases in TiC, ZrC, NbC, NiAl, MoSi₂, TiSi₂, CoSi₂ and TiN, and 9 were too high. That misses our mark for the values. The other functionals erred alike. The cell's size and the search's limits explain a part. The rest, which wasn't tested, is probably that real samples are off stoichiometry, and diffuse by clusters of defects or along boundaries. So diffusion in a real film may be many decades faster. The barrier wasn't checked apart from the other terms. In tests, a final mesh 1.6 times as dense moved 9 barriers by 0.01 eV on average (0.4% of their size, and 0.03 eV at most), and 21 vacancies' formation energies by 0.03 eV on average (1.4% of their size, and 0.13 eV at most). Cells of twice the size moved 14 barriers by 0.09 eV on average (3.0% of their size, and 0.39 eV at most), and 12 vacancies' formation energies by 0.07 eV on average (2.3% of their size, and 0.29 eV at most). VASP in our DFT code's place moved 7 barriers by 0.01 eV on average (0.3% of their size, and 0.02 eV at most), and 4 vacancies' formation energies by 0.01 eV on average (0.3% of their size, and 0.02 eV at most). The search can miss a lower path or form. Of 53 routes that a test searched again, twice as hard and with other potentials, 4 ended with a saddle or a resting form over 0.1 eV lower, and 2 with one that much higher, by up to 23% of the barrier. Binding energies are less sure in proportion. The denser mesh moved 7 of them by 0.03 eV on average (9% of their size, and 0.06 eV at most), and the larger cells moved 10 by 0.04 eV (10%, and 0.14 eV at most).", "host": {"name": "ZrN", "structure": "rock salt", "space_group": "Fm-3m (225)", "r²SCAN lattice constants, Å": [4.586, 4.586, 4.586], "r²SCAN bulk modulus, GPa": 262, "supercell": "128 sites, at least 12.97 Å from their images", "formation energy, eV per atom": {"r²SCAN": -1.94, "PBEsol": -1.94, "RPBE": -1.54, "optB86b-vdW": -1.95}, "r²SCAN mean Bader charges, e": {"Zr": 1.98, "N": -1.98}, "r²SCAN chemical potentials, in eV from the pure elements'": {"Zr-rich (where N vacancies cost nothing)": {"Zr": -0.4, "N": -3.48}, "N-rich (where Zr vacancies cost nothing)": {"Zr": -2.62, "N": -1.26}}}, "values": {"migration barrier, eV": {"r²SCAN": 3.93, "PBEsol": 4.12, "RPBE": 3.68, "optB86b-vdW": 4.01, "HSE06": 3.93}, "vacancy's formation energy, eV": {"against pure Zr": {"r²SCAN": 2.62, "PBEsol": 3.44, "RPBE": 2.42, "optB86b-vdW": 3.21}, "Zr-rich (where N vacancies cost nothing)": {"r²SCAN": 2.22, "PBEsol": 2.97, "RPBE": 1.97, "optB86b-vdW": 2.82}, "N-rich (where Zr vacancies cost nothing)": {"r²SCAN": 0.0, "PBEsol": 0.0, "RPBE": 0.0, "optB86b-vdW": 0.0}}, "activation energy with equilibrium vacancies, eV": {"Zr-rich (where N vacancies cost nothing)": {"r²SCAN": 6.0, "PBEsol": 6.91, "RPBE": 5.48, "optB86b-vdW": 6.66}, "N-rich (where Zr vacancies cost nothing)": {"r²SCAN": 3.93, "PBEsol": 4.12, "RPBE": 3.68, "optB86b-vdW": 4.01}}, "binding energy of the lowest pair, eV": {"r²SCAN": 0.15, "PBEsol": 0.18, "RPBE": 0.17, "optB86b-vdW": 0.17}, "activation energy at a fixed concentration of vacancies, eV": {"r²SCAN": 3.78, "PBEsol": 3.94, "RPBE": 3.51, "optB86b-vdW": 3.84}, "r²SCAN binding energy of a pair 5.62 Å apart, partly with the quicker settings, eV": -0.1, "the path's highest hop that moves the guest": {"in which": "the guest moves 3.23 Å", "its top over the lowest pair, eV": {"r²SCAN": 3.93, "PBEsol": 4.12, "RPBE": 3.68, "optB86b-vdW": 4.01, "HSE06": 3.93}}, "directions": "That barrier is for travel in all three dimensions.", "agreement": "r²SCAN, PBEsol, RPBE and optB86b-vdW put the migration barrier from 3.68 to 4.12 eV, a spread of 11% of r²SCAN's value."}, "rates": {"about": "Each is log₁₀ of a rate in s⁻¹, as ν exp(−E/kT) with that functional's energy. ν is 4.2 THz, the frequency in a sine-shaped well of the limiting hop's r²SCAN height, length and mass. That leaves out the entropy and the number of equivalent hops, which can add two or more decades, and an error of 0.1 eV is 0.75 decades at 400 °C.", "one pair's passages over the highest saddle": {"100 °C": {"r²SCAN": -40.4, "PBEsol": -43.0, "RPBE": -37.1, "optB86b-vdW": -41.5}, "400 °C": {"r²SCAN": -16.8, "PBEsol": -18.2, "RPBE": -14.9, "optB86b-vdW": -17.4}, "800 °C": {"r²SCAN": -5.8, "PBEsol": -6.7, "RPBE": -4.7, "optB86b-vdW": -6.2}}}, "the lowest form, in r²SCAN": {"form": "The guest is on a site of Zr, 0.12 Å from its centre. Empty site: Zr (4.7 Å from the guest).", "guest's nearest atoms' distances, Å": {"N": [2.27, 2.3, 2.3, 2.31, 2.32, 2.33]}, "guest's Bader charge, e": 1.14, "guest's Bader volume, Å³": 13.7, "guest's moment, μB": 0.0, "relaxation volume, Å³": -7.0, "atoms around the guest (x y z from it, Å)": "N -2.27 0.01 0.03; N 2.30 0.01 0.02; N 0.14 0.01 -2.30; N 0.14 -2.30 0.02; N 0.14 2.32 0.02; N 0.14 0.01 2.32; Zr -2.13 0.01 -2.22; Zr -2.13 -2.24 0.02; Zr -2.14 2.26 0.02; Zr -2.14 0.01 2.28; Zr 0.12 -2.25 -2.24; Zr 0.12 2.27 -2.24; Zr 0.12 -2.25 2.28; Zr 0.12 2.27 2.28; Zr 2.44 0.01 -2.20; Zr 2.44 -2.21 0.02; Zr 2.44 2.23 0.02; Zr 2.44 0.01 2.24"}, "the highest saddle, in r²SCAN": {"on a hop in which": "the guest moves 3.23 Å", "guest's nearest atoms' distances, Å": {"N": [1.95, 1.96, 2.32, 2.32]}, "guest's Bader charge, e": 1.29, "guest's Bader volume, Å³": 15.0, "guest's moment, μB": 0.0, "relaxation volume, Å³": 1.2, "atoms around the guest (x y z from it, Å)": "N -1.35 0.42 -1.35; N 1.35 0.42 1.35; N 1.09 -1.75 -1.08; N -1.08 -1.75 1.09; Zr 1.22 -1.96 1.22; Zr -1.22 -1.96 -1.22; Zr -1.11 2.66 -1.11; Zr 1.11 2.65 1.12; N 1.16 2.75 -1.15; N -1.15 2.75 1.16"}, "path": {"about": "Energies here are r²SCAN's with the quicker settings, over form A, which is the lowest with the final ones. These hops can be repeated without end, and each round advances the guest by 1.62 Å along [1 0 -1] on average.", "forms": {"A": {"energy, eV": 0.0, "form": "The guest is on a site of Zr, 0.12 Å from its centre. Empty site: Zr (4.7 Å from the guest)."}, "B": {"energy, eV": 0.26, "form": "The guest is on a site of Zr, 0.01 Å from its centre. Empty site: Zr (3.2 Å from the guest)."}}, "hops": [{"from": "B", "to": "B", "in which": "the guest moves 3.23 Å", "top, eV": 3.92}, {"from": "B", "to": "B", "in which": "an atom of Zr moves 3.01 Å", "top, eV": 3.68}]}, "run_times": ["r²SCAN relaxation of the perfect supercell, in our DFT code (128 atoms): 57 s on 16 vCPUs (AMD EPYC).", "r²SCAN single points at the full cutoff, on the fine mesh with a search for lower electronic states, and on the coarse mesh, in our DFT code, 5 runs (127 to 128 atoms): 692 to 2,521 s each on 16 vCPUs (AMD EPYC, Intel Xeon).", "single points in PBEsol, RPBE, optB86b-vdW, in our DFT code, 4 runs (127 to 128 atoms): 121 to 762 s each on 8 vCPUs (AMD EPYC).", "relaxations of a reference crystal or molecule in each functional, in our DFT code, 8 runs (1 to 2 atoms): 6 to 15 s each on 8 vCPUs (AMD EPYC).", "a search for forms and paths with the learned potential PET-OMat-S 1.0, which only proposes structures (127 atoms): 337 s on 8 vCPUs (Intel Xeon).", "a stretch of the search for the lowest path, which is many r²SCAN relaxations and elastic bands, in our DFT code (127 atoms): 1,690 s on 16 vCPUs (AMD EPYC).", "r²SCAN single points at the full cutoff, on the fine mesh with a search for lower electronic states, and on the coarse mesh, in our DFT code (127 atoms): 1,447 s on 32 vCPUs (Intel Xeon).", "single points in HSE06, in our DFT code (127 atoms): 63 s on one H200.", "a search for single sites' forms with the learned potential PET-OMat-S 1.0, which only proposes structures, 2 runs (127 to 128 atoms): 81 to 369 s each on 4 vCPUs (AMD EPYC).", "r²SCAN relaxations of one site, in our DFT code, 2 runs (127 to 128 atoms): 60 to 281 s each on 8 vCPUs (AMD EPYC)."]}